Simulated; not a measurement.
{"step": "C–C + H₂ → C–H + H–C", "site": "one of the stack's own C–C bonds", "place": "1.1 Å into the 4H-SiC from interface 1, the Si face, (0001), of 4H-SiC under SiO₂", "stack": "SiO₂ on the polar faces of 4H-SiC (model 4)", "series": ["the reactions of one bond (at C153–C169, one of the stack's own C–C bonds) in a stack of SiO₂ on the polar faces of 4H-SiC (model 4), by the reagent"], "model": "The clean cell has 280 atoms and is 11.1 × 11.1 Å in the plane. It repeats 15 Å of 4H-SiC and 11 Å of amorphous SiO₂, with no vacuum. In the plane the 4H-SiC has r²SCAN's lattice constant (a = 3.078 Å). The film is one small, fully bonded network of about 2.3 g/cm³, which stands in for the glass. Interface 1 has 11 Si–O bonds to the film, with one C adatom on a hollow between three Si (the H3 site) and one C atom on a Si site of the top plane. Interface 2 has six C–Si and three C–O bonds to the film. The cell is one of 48 networks that were annealed by switching bonds under a model of springs, with eight H atoms on chosen sorts of site. The learned potential PET-MAD relaxed the lowest, and r²SCAN chose among eight for a low energy, a clean gap, a small field in the channel and a usual density. The cell was aged until 47 anneals and pushes with PET-MAD proposed nothing that r²SCAN put 0.01 eV lower. r²SCAN then relaxed its atoms and its period. A real interface has many local structures, and this is only one.", "method": "Plane-wave PAW DFT in our DFT code, with waves that fade out about a cutoff of 510 eV and end at 561, the one k-point (¼, ¼, ¼) and 0.01 eV of Gaussian smearing. A model of springs sketched routes for this step, with its possible partners and the sides from which they meet. PET-MAD and another learned potential followed those, and proposed 2 routes. The meta-GGA r²SCAN took a single point at each one's top, and relaxed the ends of each, with all atoms free in a fixed lattice. It ran a climbing-image nudged elastic band of five inner images on 1 of them. The screened hybrid HSE06 then relaxed that route's ends and band again. The values in the double range-separated hybrid HISS are single points on HSE06's structures. The values in r²SCAN+rVV10 and the GGA RPBE are single points on r²SCAN's structures. The periodic images of each stage's fitted dipole are removed by this study's own model of layered dielectrics. Every functional's start, top and end were solved with a search for lower electronic states. This is one step at one site of one model, and another mechanism can be lower. The energies have no vibrations, tunnelling or temperature.", "known_errors": "Against 10 measured activation energies of H₂'s reaction with dangling bonds and of the H's loss, with zero-point terms, HSE06 was 0.35 eV off on average (16% of their size). That missed our marks, but beat predicting no change between like cases. The others' mean misses were: HISS 0.36 eV (17%), r²SCAN 0.39 eV (18%). At the Si and Ge of a channel, its barriers counted from H₂ in the gas were on average 0.33 eV too low (21%), and its energies to free an H atom 0.48 eV too high (18%). Some of the measured barriers count from H₂ dissolved in the oxide, which could move that first error by 0.1 eV (6%) either way. Those are all in Si, SiGe, SiC or SiO₂, and no other material's, passivant's or step's energy was checked. In 162 cases drawn at random, a wider search from another seed found a top over 0.1 eV lower in r²SCAN for 11, by up to 1.05 eV (65% of its barrier). In 124 cases, VASP's r²SCAN barrier on the same structures differed by 0.01 eV on average (0.9%).", "conventions": "The reaction energy is the end's less the start's. Each is this route's own local minimum, with the reactants or the products side by side, and their lowest form can lie well under it. Atoms keep their numbers in the clean stack, but for added ones and the site's own H, which follow those, and z runs across the layers. Each near atom is given in one periodic image, so a bond may cross the cell's edge. An IAO charge is an atom's charge in our DFT code's intrinsic atomic orbitals.", "bonds_in_HSE06": {"broken": ["C153–C169", "H281–H282"], "formed": ["C153–H281", "C169–H282"]}, "barrier_eV": {"HSE06": 3.42, "HISS": 3.53, "r²SCAN": 3.3, "r²SCAN+rVV10": 3.31, "RPBE": 3.33}, "reverse_barrier_eV": {"HSE06": 3.75, "HISS": 4.03, "r²SCAN": 3.53, "r²SCAN+rVV10": 3.49, "RPBE": 3.36}, "reaction_energy_eV": {"HSE06": -0.33, "HISS": -0.5, "r²SCAN": -0.23, "r²SCAN+rVV10": -0.18, "RPBE": -0.04}, "eV over the neutral site alone and H₂ in the gas": {"start": {"HSE06": 0.23, "HISS": 0.18, "r²SCAN": 0.14, "r²SCAN+rVV10": 0.03, "RPBE": 0.5}, "top": {"HSE06": 3.65, "HISS": 3.71, "r²SCAN": 3.44, "r²SCAN+rVV10": 3.34, "RPBE": 3.83}, "end": {"HSE06": -0.1, "HISS": -0.32, "r²SCAN": -0.08, "r²SCAN+rVV10": -0.15, "RPBE": 0.46}}, "agreement_of_the_functionals": {"spread_of_the_barrier": "0.23 eV, or 7% of HSE06's barrier", "all_give_the_reaction_energy_one_sign": true}, "paths": {"HSE06": {"distance_along_it_angstrom": [0.0, 0.25, 1.38, 2.47, 3.78, 4.83, 6.29], "uncorrected_energy_eV": [0.0, 0.01, 0.22, 0.68, 2.51, 3.42, -0.33], "lengths_angstrom": {"C153–C169": [1.64, 1.64, 1.64, 1.66, 2.47, 2.97, 2.94], "C153–H281": [4.14, 4.01, 3.31, 2.63, 2.18, 1.85, 1.07], "C169–H282": [3.37, 3.23, 2.92, 2.74, 2.48, 1.96, 1.09], "H281–H282": [0.74, 0.74, 0.74, 0.73, 0.73, 0.79, 1.5]}}, "r²SCAN": {"distance_along_it_angstrom": [0.0, 1.0, 2.02, 3.01, 4.01, 4.97, 6.45], "uncorrected_energy_eV": [0.0, 0.11, 0.47, 1.04, 2.47, 3.3, -0.23], "lengths_angstrom": {"C153–C169": [1.65, 1.65, 1.66, 1.74, 2.55, 2.98, 2.94], "C153–H281": [4.18, 3.58, 2.95, 2.34, 2.18, 1.85, 1.07], "C169–H282": [3.4, 3.04, 2.82, 2.66, 2.47, 1.99, 1.09], "H281–H282": [0.74, 0.74, 0.73, 0.73, 0.73, 0.79, 1.5]}}}, "hydrogen's_vibrations_in_r²SCAN": {"moving_atoms_with_all_others_held": ["H281", "H282"], "harmonic_modes_per_cm": {"start": [208, 328, 345, 373, 576, 4437], "top": ["665i", 451, 823, 877, 959, 3474], "end": [784, 838, 1145, 1272, 2959, 3211], "H₂ in the gas": [4437]}, "zero_point_energy_to_add_eV": {"barrier": {"H": 0.02, "D": 0.014}, "top_over_H₂_in_the_gas": {"H": 0.13, "D": 0.09}, "reverse_barrier": {"H": -0.225, "D": -0.159}, "reaction_energy": {"H": 0.244, "D": 0.173}}}, "rates": {"about": "Estimates as (kT/h) exp(−barrier/kT), with any zero-point term above, and with no entropy or tunnelling. They are for atoms that already lie as at that end, so the supply of a reactant isn't in them. A barrier under 0.15 eV has none, nor has a path with no top between its ends, or an end that is held or that lies over a dip. The isotope ratio is from the harmonic partition functions of the modes above. An error of 0.1 eV is a factor of 18 at 125 °C, and of 6 at 400 °C.", "forward at 125 °C": {"log10_per_second": {"HSE06": -30.6, "HISS": -32.0, "r²SCAN": -29.1, "r²SCAN+rVV10": -29.2, "RPBE": -29.5}, "spread_in_decades": 2.9, "rate_over_that_with_D_for_every_moving_H": 1.5}, "forward at 400 °C": {"log10_per_second": {"HSE06": -12.6, "HISS": -13.4, "r²SCAN": -11.7, "r²SCAN+rVV10": -11.8, "RPBE": -11.9}, "spread_in_decades": 1.7, "rate_over_that_with_D_for_every_moving_H": 1.6}, "reverse at 125 °C": {"log10_per_second": {"HSE06": -31.7, "HISS": -35.2, "r²SCAN": -28.9, "r²SCAN+rVV10": -28.4, "RPBE": -26.8}, "spread_in_decades": 8.4, "rate_over_that_with_D_for_every_moving_H": 5.9}, "reverse at 400 °C": {"log10_per_second": {"HSE06": -13.2, "HISS": -15.3, "r²SCAN": -11.6, "r²SCAN+rVV10": -11.3, "RPBE": -10.3}, "spread_in_decades": 5.0, "rate_over_that_with_D_for_every_moving_H": 2.7}}, "electrons_in_HSE06": {"gap of 4H-SiC, eV": 3.13, "start": {"iao_charges": {"H281": -0.02, "H282": 0.02, "C153": -0.8, "C169": -0.09}}, "top": {"iao_charges": {"H281": 0.07, "H282": -0.01, "C153": -1.25, "C169": 0.05}, "localised orbitals over the valence edge of 4H-SiC": [{"eV": 0.86, "spin": "both", "filling": 1.0, "largest_shares": {"C153": 0.46}}, {"eV": 2.67, "spin": "both", "filling": 0.0, "largest_shares": {"C169": 0.35, "C155": 0.07, "C152": 0.07, "H282": 0.06}}]}, "end": {"iao_charges": {"H281": 0.2, "H282": 0.19, "C153": -1.06, "C169": -0.29}}}, "ends_in_HSE06": {"start": [{"atom": "H281", "bonds_angstrom": {"H282": 0.741}}, {"atom": "H282", "bonds_angstrom": {"H281": 0.741}}, {"atom": "C153", "bonds_angstrom": {"C169": 1.637, "Si170": 1.903, "Si138": 1.908, "Si167": 1.926}, "bond_angles_degrees": [103.4, 103.9, 106.8, 111.5, 114.5, 115.7]}, {"atom": "C169", "bonds_angstrom": {"H183": 1.09, "C153": 1.637, "C152": 1.641, "C155": 1.642}, "bond_angles_degrees": [105.1, 105.2, 105.3, 113.0, 113.5, 113.6]}], "end": [{"atom": "H281", "bonds_angstrom": {"C153": 1.071}}, {"atom": "H282", "bonds_angstrom": {"C169": 1.087}}, {"atom": "C153", "bonds_angstrom": {"H281": 1.071, "Si170": 1.823, "Si167": 1.839, "Si138": 1.849}, "bond_angles_degrees": [101.5, 105.5, 105.9, 112.3, 114.0, 116.1]}, {"atom": "C169", "bonds_angstrom": {"H282": 1.087, "H183": 1.096, "C152": 1.606, "C155": 1.608}, "bond_angles_degrees": [96.7, 105.3, 106.1, 112.0, 112.1, 121.2]}]}, "near_atoms_in_HSE06_angstrom": {"start": {"H282": [-0.04, -1.75, 1.42], "H281": [-0.29, -1.07, 1.6], "H183": [0.31, -0.33, -0.53], "C169": [0.33, -0.34, -1.62], "C153": [-0.81, 0.74, -2.08], "O249": [-0.23, 1.21, 2.52], "O225": [-2.56, 0.07, 0.2], "O241": [-0.63, 2.5, 0.11], "C155": [1.86, 0.09, -2.04], "C152": [-0.05, -1.89, -2.04], "O233": [2.21, 1.98, 0.12], "O264": [-2.02, -2.52, 0.1], "O280": [2.13, -0.01, 2.22], "Si167": [-2.58, 0.36, -1.44], "Si170": [-0.51, 2.53, -1.52], "Si214": [-3.01, -1.4, 0.76], "Si190": [1.05, 0.54, 3.28], "O246": [1.22, -3.36, 0.21], "Si172": [3.28, -1.05, -1.39], "Si177": [1.17, -3.26, -1.43], "C158": [1.16, 3.11, -2.13], "C151": [-3.1, -1.31, -2.14], "O271": [-2.92, -1.47, 2.35], "O229": [0.35, -0.6, 4.13], "Si138": [-0.92, 0.87, -3.98], "Si140": [2.02, 0.14, -3.95], "Si137": [-0.08, -2.04, -3.96], "C154": [2.9, -2.8, -2.01], "C124": [0.34, -0.35, -4.63], "C163": [-3.89, 1.69, -1.9], "C156": [-1.74, 3.77, -2.21], "C122": [-2.66, 0.42, -4.58], "C125": [-0.51, 2.59, -4.65]}, "top, those over 0.1 Å from the start": {"H282": [0.0, 0.0, 0.0], "H281": [-0.3, 0.28, -0.67], "H183": [1.21, -1.18, -0.39], "C169": [0.97, -0.94, -1.42], "C153": [-1.12, 1.03, -2.15], "O249": [-0.21, 1.18, 2.42], "O225": [-2.68, 0.19, 0.19], "O241": [-0.66, 2.65, 0.09], "C155": [1.96, -0.03, -2.02], "C152": [0.1, -1.96, -2.03], "O264": [-1.86, -2.34, 0.14], "O280": [2.08, -0.13, 2.15], "Si167": [-2.67, 0.47, -1.46], "Si170": [-0.61, 2.62, -1.56], "O246": [1.28, -3.46, 0.22], "Si172": [3.45, -1.14, -1.37], "Si177": [1.27, -3.41, -1.42], "C163": [-3.99, 1.74, -1.91], "C156": [-1.79, 3.9, -2.23]}, "end, those over 0.1 Å from the start": {"H282": [0.23, -0.23, -0.62], "H281": [-0.39, 0.35, -1.87], "H183": [1.38, -1.36, -0.38], "C169": [0.88, -0.86, -1.22], "C153": [-1.13, 1.05, -2.18], "O249": [-0.19, 1.16, 2.41], "O225": [-2.62, 0.17, 0.19], "C155": [2.02, 0.0, -1.97], "C152": [0.08, -2.02, -1.98], "O264": [-1.88, -2.38, 0.14], "O280": [2.12, -0.12, 2.14], "Si167": [-2.71, 0.45, -1.45], "Si170": [-0.59, 2.67, -1.54], "Si190": [1.06, 0.48, 3.2], "O246": [1.27, -3.53, 0.21], "Si172": [3.43, -1.11, -1.38], "Si177": [1.23, -3.4, -1.43], "Si138": [-1.0, 0.94, -4.02], "C163": [-3.98, 1.75, -1.91], "C156": [-1.79, 3.88, -2.23]}}, "run_times": ["r²SCAN relaxation in our DFT code (280 atoms): 35 s on 16 vCPUs (AMD EPYC).", "r²SCAN single point with a search for lower states in our DFT code, 5 runs (280 to 282 atoms): 129 to 355 s each on 16 vCPUs (AMD EPYC, AMD EPYC 9755, Intel Xeon).", "sketches of the reaction's routes from a model of springs: 4 s on 2 vCPUs (AMD EPYC).", "searches for saddles and their ends with a learned potential, and not DFT (282 atoms): 28 s on one shared H100.", "r²SCAN single point in our DFT code, 2 runs (282 atoms): 81 to 326 s each on 16 vCPUs (Intel Xeon).", "r²SCAN relaxation of a reaction's end in our DFT code, 4 runs (282 atoms): 63 to 307 s each on 16 vCPUs (AMD EPYC, Intel Xeon).", "search of the reaction's routes with the learned potential PET-MAD (282 atoms): 1,260 s on 16 vCPUs (AMD EPYC).", "r²SCAN elastic band in our DFT code (282 atoms): 614 s on 16 vCPUs (AMD EPYC).", "HSE06 relaxation in our DFT code (280 atoms): 266 s on 16 vCPUs (AMD EPYC).", "HSE06 single point with a search for lower states in our DFT code (280 atoms): 32 s on one H200.", "HSE06 relaxation of a reaction's end in our DFT code, 2 runs (282 atoms): 13 to 14 s each on one H100.", "HSE06 elastic band in our DFT code (282 atoms): 123 s on one H100.", "HSE06 single point with a search for lower states in our DFT code, 4 runs (282 atoms): 30 to 44 s each on one H100.", "HISS single point with a search for lower states in our DFT code, 4 runs (282 atoms): 49 to 72 s each on one H100.", "HISS single point with a search for lower states in our DFT code (280 atoms): 51 s on one H200.", "RPBE single point with a search for lower states in our DFT code, 5 runs (280 to 282 atoms): 58 to 204 s each on 16 vCPUs (AMD EPYC, AMD EPYC 9755, Intel Xeon).", "r²SCAN+rVV10 single point with a search for lower states in our DFT code, 5 runs (280 to 282 atoms): 80 to 351 s each on 16 vCPUs (AMD EPYC, Intel Xeon).", "r²SCAN displacements of hydrogen in our DFT code, 3 runs (282 atoms): 229 to 329 s each on 16 vCPUs (AMD EPYC, Intel Xeon)."]}